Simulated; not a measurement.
{"formula": "ErCuGe", "space_group": "P6_3mc", "property": "plasma frequency and Fermi velocity", "method": {"name": "r²SCAN", "program": "Our DFT code and BoltzTraP2 26.3.1", "known_error": "In our tests on 28 metals, its plasma frequencies missed the measured ones by 13% in the median and were mostly too high, most of all in the magnets Fe and FeSn, at 1.7 and 2.6 times the measured."}, "notes": ["BoltzTraP2 interpolated the bands from 364 irreducible k-points. The sums over the Fermi surface are at 300 K, without spin–orbit coupling. The plasma frequency is Drude's, unscreened. All electrons are taken to have one mean free path λ, which isn't calculated. Correlations that make electrons heavier are left out.", "The remaining notes are on the crystal's structure and ground state.", "Er is calculated as trivalent, with its 4f electrons held in the core, so their moment and levels are left out. Its PAW file is pslibrary's, regenerated with an added f projector that was set by agreement with VASP."], "caution": "The crystal's structure or ground state is in some doubt; see the notes after the results.", "values": {"plasma_frequency_eV": 2.02, "rms_fermi_velocity_1e5_m_per_s": 4.89, "resistivity_times_mean_free_path_1e-16_ohm_m2": 64.7, "lowest_plasma_frequency_eV": 1.3, "highest_plasma_frequency_eV": 2.29, "resistivity_times_mean_free_path_along_best_axis_1e-16_ohm_m2": 51.5, "resistivity_times_mean_free_path_along_worst_axis_1e-16_ohm_m2": 134}, "structure": {"cell": {"a": 4.21, "c": 7.103}, "sites": [["Er", "2a", 0, 0, 0], ["Cu", "2b", "1/3", "2/3", 0.2109], ["Ge", "2b", "1/3", "2/3", 0.7762]], "relaxed_in": "r²SCAN", "starting_structure": "a calculated one from the Materials Project"}, "ground_state": {"method": "r²SCAN", "program": "our DFT code", "energy_above_hull_meV_per_atom": 0, "magnetic_order_without_4f_moments": "none"}, "notes_on_the_results": {"notes": ["The plasma frequency is 2.29 eV in the ab plane and 1.30 along c, with a root mean square of 2.02. On their own k-mesh, these sums have 0.12 states per eV and atom at the Fermi level.", "The resistivity times λ is 51.5 × 10⁻¹⁶ Ω m² in the ab plane and 134 along c, with a harmonic mean of 64.7.", "The remaining notes are on the crystal's structure and ground state.", "Only estimates put some other structures of this formula higher, so one may still be lower. They rest partly on a stored DFT result in VASP's r²SCAN, shifted by a fit to the scale of our DFT code's r²SCAN, and partly on structures that a learned potential relaxed, and DFT didn't."]}, "run_times": {"this_property": ["Our DFT code, r²SCAN single point with band energies, 2 runs (6 atoms, 600 k-points): 20 s (bands at 64 k-points) and 28 s (bands at 180 k-points) on 4 vCPUs (AMD EPYC).", "Our DFT code, r²SCAN single point with band energies, 3 runs (6 atoms, 600 k-points): from 9 s (bands at 364 k-points) to 16 s (bands at 320 k-points) on 16 vCPUs (AMD EPYC), summing to 41 s.", "BoltzTraP2, band interpolation and Boltzmann transport, 3 runs (6 atoms): from 6 s (4 bands, 64 irreducible k-points) to 7 s (5 bands, 364 irreducible k-points) on 4 vCPUs (AMD EPYC), summing to 19 s.", "Together these used 15 vCPU-minutes."]}}